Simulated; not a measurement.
{"formula": "Bi2O2Se", "space_group": "C2/c", "property": "point defect", "of": {"defect": "Pb on Bi's site"}, "method": {"name": "HSE06 supercell at one k-point, with the atoms held where r²SCAN+rVV10 left them after a search in PBEsol, and corrected for its size", "program": "VASP 6.6.1, with our DFT code for the band gap and the permittivities, and pydefect 0.10.1 for the correction"}, "notes": ["Charges from +1 to −1 were calculated, in a supercell of 50 atoms whose images lie 9.7 Å apart. There, at one mean-value k-point, away from Γ, VASP relaxed nine defect structures with PBEsol, and then, with r²SCAN+rVV10, the best at each charge that the defect held. A relaxation stops, often at its first step in the second functional, once it is predicted to gain under 4 meV more in the first or 8 meV in the second, and that gain is counted. One that runs out of steps may have up to 50 meV left. The size correction (after Kumagai and Oba) uses a static permittivity of 26 to 99 by axis.", "Only the nearest neighbours are listed, so longer bonds may be left out.", "The remaining notes are on the crystal's structure and ground state.", "Without spin–orbit coupling, the gap in r²SCAN+rVV10 of a compound of Pb, Bi or Po can be far wider than the real one, as it is in PbTe and Bi₂Te₃.", "With spin–orbit coupling a gap in r²SCAN+rVV10 is usually too narrow, so it needn't be nearer the real one than the gap without."], "caution": "The crystal's structure or ground state is in some doubt; see the notes after the results.", "values": {"host_band_gap_eV": 1.61, "stable_charges": [1, -1], "transition_levels": [{"charges": "+1/-1", "above_valence_band_eV": 0.86, "below_conduction_band_eV": 0.75}]}, "structure": {"cell": {"a": 9.985, "b": 6.789, "c": 6.963, "beta": 123.51}, "sites": [["Bi", "8f", 0.1355, 0.1845, 0.1679], ["O", "8f", 0.1146, 0.0965, 0.4808], ["Se", "4e", 0, 0.576, 0.25]], "relaxed_in": "r²SCAN+rVV10", "starting_structure": "a calculated one from the Alexandria database"}, "ground_state": {"method": "r²SCAN+rVV10", "program": "our DFT code", "energy_above_hull_meV_per_atom": 127, "magnetic_order": "none"}, "repeats": [{"of": "the study of a defect in HSE06", "report": ["Our DFT code repeated one HSE06 run for each charge that counts, on the structure that was picked from VASP's runs, with its own PAW files. Counting from the valence-band top, it has (+1/−1) at 0.87 eV (0.86 eV). VASP's values are in brackets. The gap, the step from the supercell's k-point to the true valence-band top and the permittivity weren't repeated. Our DFT code's orbitals weren't examined, so VASP's runs decide which states count."], "run_times": {"this_calculation": ["Our DFT code, HSE06 single point, 4 runs (50 atoms, 1 k-point): from 76 s (charged cell) to 1.7 min on 16 vCPUs, summing to 6.0 min.", "pydefect, finite-size charge corrections, 2 runs: 3 s each on 4 vCPUs (AMD EPYC).", "Our DFT code, r²SCAN+rVV10 single point with band energies (10 atoms, 100 k-points, bands at 26 k-points): 17 s on 4 vCPUs (Intel Xeon).", "Together these used 97 vCPU-minutes."]}}], "notes_on_the_results": {"notes": ["VASP then ran HSE06 on three of the defect's structures and on the perfect cell, with the atoms held. Those are the states that were stable in r²SCAN or might become so, and the hybrid hasn't tested any other charge. The valence-band top is the perfect cell's highest level, moved by r²SCAN's step from its k-point to the true top, and the gap of 1.6 eV is HSE06's by our DFT code. These values leave out spin–orbit coupling, which narrows the ground state's gap by 0.18 eV.", "As the Fermi level rises through the gap, the defect's charge goes from +1 to −1. (+1/−1) lies 0.86 eV above the valence-band top and 0.75 eV below the conduction-band bottom. It takes more than one electron at once (negative U), and there the charge 0 lies 0.38 eV higher.", "Counting from the valence-band top, the study from r²SCAN+rVV10's energies, in the same gap, has (+1/−1) at 0.76 eV.", "At a charge of −1, it has 4 O at 2.37 to 2.75 Å and 2 Se at 3.05 to 3.29 Å, where Bi had 4 O at 2.19 to 2.77 Å and 2 Se at 2.93 to 3.17 Å. At a charge of +1, it has 4 O at 2.32 to 2.88 Å and 1 Se at 3.16 Å, where Bi had 4 O at 2.19 to 2.77 Å and 2 Se at 2.93 to 3.17 Å (of which 1 Se is now 3.60 Å away), and one Se atom has moved 0.8 Å away from the defect's site, and two Se have formed a bond of 2.42 Å.", "Spin–orbit coupling is left out, and could move a level in the 6p shell of Pb by half an eV or more, though hardly one in its 6s shell. Not every starting structure settled in the search for a distortion that traps a hole at a charge of −1, so a lower state at a charge of 0 may have been missed.", "The remaining notes are on the crystal's structure and ground state.", "The crystal lies 127 meV per atom above another structure of this formula, one from the Materials Project in space group I4/mmm."], "on_the_method": {"known_error": "Only two deep acceptors' levels were checked, which were 0.06 and 0.13 eV deeper than measured."}}, "run_times": {"this_property": ["Our DFT code, r²SCAN single point, 2 runs (10 atoms): 6 s (48 k-points) and 16 s (6×6×6 k-mesh) on 4 vCPUs (AMD EPYC).", "Our DFT code, r²SCAN single point with band energies, 3 runs (10 atoms, 48 k-points): from 7 s (bands at 48 k-points) to 12 s (bands at 98 k-points) on 4 vCPUs (AMD EPYC), summing to 26 s.", "Our DFT code, HSE06 single point with band energies (10 atoms, 80 k-points, bands at 8 k-points): 2.4 min on 16 vCPUs (AMD EPYC).", "Our DFT code, r²SCAN single point with band energies (10 atoms, 100 k-points, bands at 4 k-points): 19 s on 4 vCPUs (AMD EPYC).", "Our DFT code, r²SCAN DFPT Γ-point phonons, permittivity and Born charges with their ground state (10 atoms, 80 k-points, further k-points of its own for the field's response): 72 s on 16 vCPUs (AMD EPYC).", "pydefect, finite-size charge corrections, 10 runs: 2 to 3 s each on 4 vCPUs, summing to 22 s.", "Its runs, timed or not, include those on the perfect crystal, and the semilocal search for the defect's structures."]}}